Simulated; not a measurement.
{"formula": "La7Ir3", "space_group": "P6_3mc", "property": "optical response and colour of a metal", "method": {"name": "r²SCAN", "program": "dft", "known_error": "In our tests on 21 metals, its reflectance near 633 nm missed the measured one by 4 percentage points in the median, but by 19 to 28 in copper, TiN and AuAl₂, and in an earlier test by 38 in VN."}, "notes": ["The spectrum is that of independent particles, without local fields or spin–orbit coupling. The free electrons' damping isn't calculated, but taken as 0.1 eV. The transitions between bands are smeared by 0.1 eV, and their lifetimes, which would smooth peaks and dips, are left out.", "A reflectance is a flat surface's at normal incidence, and the colour is that of its mirror reflection in daylight. They and ε are means over polarisations. The film is free-standing and has that mean ε, and the sunlight is AM1.5G. The sphere is far smaller than the wavelength, and a value for a range is a mean over photon energy.", "r²SCAN misplaces the f levels of La, so the transitions from or to them are unreliable.", "The lowest plasmon is taken as the first energy at which ε₁ rises through zero with an ε₂ under 2, or under 5 if that zero is sharp. The strongest peak of energy loss can lie far higher. Over 8 eV ε₁ often grazes zero, so the plasmon can be many eV wide, and another zero could have counted. Its energy hasn't been tested against measurement."], "values": {"unscreened_plasma_energy_of_free_electrons_eV": 2.02, "least_unscreened_plasma_energy_over_polarisations_eV": 1.85, "polarisation_of_plasmon_and_onset": "along c", "lowest_plasmon_eV": 10.98, "interband_onset_eV": null, "reflectance_percent": {"450 nm": 47, "550 nm": 52, "633 nm": 55, "650 nm": 56}, "permittivity_at_633_nm": {"ε1": -4.2, "ε2": 15}, "interband_ε2": {"0.5 eV": 102, "0.75 eV": 59, "1 eV": 43, "1.25 eV": 33, "1.5 eV": 25, "2 eV": 15, "3 eV": 13, "5 eV": 7.8}, "plasmonic_quality_−ε1/ε2_at_633_nm": 0.27, "colour_CIELAB": {"L*": 77, "a*": 0, "b*": 4, "C*": 4}, "sunlight_absorbed_by_an_opaque_piece_percent": 40, "daylight_through_a_10_nm_film_percent": 29, "width_of_hyperbolic_range_eV": 0.0, "absorption_of_a_small_sphere_in_water_um2_per_um3": {"400 to 700 nm": 18, "700 to 1350 nm": 5.1}, "mean_interband_ε2_from_800_to_2500_nm": 47}, "structure": {"cell": {"a": 10.156, "c": 6.619}, "sites": [["La", "2b", "1/3", "2/3", 0], ["La", "6c", 0.1257, 0.8743, 0.246], ["La", "6c", 0.463, 0.537, 0.5488], ["Ir", "6c", 0.187, 0.813, 0.7822]], "relaxed_in": "r²SCAN", "starting_structure": "a calculated one from the Materials Project"}, "ground_state": {"method": "r²SCAN", "program": "dft", "energy_above_hull_meV_per_atom": 0, "magnetic_order": "none"}, "notes_on_the_results": {"notes": ["The free electrons' plasma energy is 2.02 eV (1.9 across c and 2.3 along c). The plasmon is given for light polarised along c, where the crystal conducts best. That polarisation's ε₁ first rises through zero at 2.07 eV, but with an ε₂ of 12 that is too damped to count as a plasmon. The lowest zero that is sharp, or has little loss, is the plasmon at 10.98 eV.", "For light polarised along c, the ε₂ of the transitions between bands is already over 1 at 0.3 eV, the lowest energy that is looked at, so no onset is given. A clear window, in which it stays under 1 just above the plasmon, is looked for only where the plasmon lies under 5 eV.", "At 633 nm, depending on the polarisation, it reflects 58% across c and 49% along c, a contrast of 10 points by the unrounded values.", "The absorption of a small sphere of it in water has no strong, clear peak between 0.5 and 5 eV, but rises to 68 μm² per μm³ by 5 eV. The sphere's plasmon needs ε₁ near −3.5 and a small ε₂.", "From 2.50 eV to 3.19 eV, ε₁ is negative for one polarisation and positive for another, and that is the widest of several such stretches. But to count as hyperbolic it has to be larger in size than ε₂ in both, and no such range is 0.05 eV wide. Within that stretch it comes nearest at 2.83 eV, where ε is −0.72 + 13i across c and 0.62 + 12i along c."]}, "run_times": {"this_property": ["r²SCAN single point with independent-particle optics (20 atoms, 175 k-points, 357 empty bands): 92 min on 16 vCPUs (AMD EPYC)."]}}